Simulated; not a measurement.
{"formula": "Ba2HoSbO6", "space_group": "Fm-3m", "property": "infrared spectrum", "method": {"name": "r²SCAN, from the harmonic vibrations at Γ and the Born charges", "program": "our DFT code", "known_error": "In our tests of r²SCAN on 200 measured infrared and Raman lines of 41 crystals, half of the frequencies were within 1.6% and nine in ten within 7%, soft ones worst, but no intensity was compared with a measurement; none of those tests used our PAW files with 4f in the core."}, "notes": ["By symmetry, the optical modes are A1g + Eg + 2T2g, seen in Raman spectra alone; 4T1u, seen in infrared spectra alone; and T1g + T2u, seen in neither.", "Only a few kinds of bond are examined in naming a mode's motion, so it may also stretch others.", "The lines are at their harmonic, transverse frequencies. Stability away from Γ wasn't calculated. Intensities are areas, averaged over directions and for a mole of the formula as it's written. A relative one has the largest as 100, and is null where symmetry forbids the line. Only the main shares of the kinetic energy are given.", "The values leave out spin–orbit coupling.", "The remaining notes are on the crystal's structure and ground state.", "Ho is calculated as trivalent, with its 4f electrons held in the core, so their moment and levels are left out. Its PAW file is pslibrary's, regenerated with an added f projector that was set by agreement with VASP.", "The gap in r²SCAN is usually too narrow, but the 4f levels that are left out, above all Pr's and Tb's, can really lie inside a wide gap, and make the real one narrower still.", "The ground state's values with spin–orbit coupling are our DFT code's without it, plus the changes that VASP finds in r²SCAN, since our DFT code can't add it with our PAW files that hold 4f electrons in the core."], "caution": "Some of these results are doubtful; see the notes after them.", "structure": {"cell": {"a": 8.412}, "sites": [["Ba", "8c", 0.25, 0.25, 0.25], ["Ho", "4a", 0, 0, 0], ["Sb", "4b", 0.5, 0.5, 0.5], ["O", "24e", 0.2632, 0, 0]], "relaxed_in": "r²SCAN", "starting_structure": "a calculated one from the Materials Project"}, "values": {"infrared_active_lines": 4, "strongest_line_cm-1": 614, "its_intensity_km_per_mol": 3024, "total_intensity_km_per_mol": 8176, "highest_polar_longitudinal_frequency_cm-1": 712, "lines": [{"frequency_cm-1": 47, "symmetry": "T1g", "relative_intensity": null, "raman_active": false, "kinetic_energy": "O 100%"}, {"frequency_cm-1": 103, "symmetry": "T2g", "relative_intensity": null, "raman_active": true, "kinetic_energy": "Ba 99%"}, {"frequency_cm-1": 110, "symmetry": "T1u", "relative_intensity": 27, "raman_active": false, "kinetic_energy": "Ba 58%, O 16%"}, {"frequency_cm-1": 191, "symmetry": "T1u", "relative_intensity": 62, "raman_active": false, "kinetic_energy": "Ho 58%, O 31%"}, {"frequency_cm-1": 240, "symmetry": "T2u", "relative_intensity": null, "raman_active": false, "kinetic_energy": "O 100%"}, {"frequency_cm-1": 322, "symmetry": "T1u", "relative_intensity": 81, "raman_active": false, "kinetic_energy": "Sb 53%, O 45%"}, {"frequency_cm-1": 374, "symmetry": "T2g", "relative_intensity": null, "raman_active": true, "kinetic_energy": "O 99%"}, {"frequency_cm-1": 578, "symmetry": "Eg", "relative_intensity": null, "raman_active": true, "kinetic_energy": "O 100%", "motion": "stretches Sb–O"}, {"frequency_cm-1": 614, "symmetry": "T1u", "relative_intensity": 100, "raman_active": false, "kinetic_energy": "O 95%", "motion": "stretches Sb–O"}, {"frequency_cm-1": 764, "symmetry": "A1g", "relative_intensity": null, "raman_active": true, "kinetic_energy": "O 100%", "motion": "stretches Sb–O"}]}, "ground_state": {"method": "r²SCAN", "program": "our DFT code", "energy_above_hull_meV_per_atom": 0, "magnetic_order_without_4f_moments": "none"}, "notes_on_the_results": {"notes": ["The second strongest line, at 322 cm⁻¹, is 81% as strong as the strongest, so a small error could make them change places.", "The Born charges, as means over directions and each element's atoms, are 2.72 for Ba, 4.26 for Ho, 4.89 for Sb and −2.43 for O. A line's dipole needn't follow from the mean Born charges, since their principal values run from −3.36 to −1.97 for O. A flat surface's strongest phonon polariton, at which the permittivity is −1, lies at 689 cm⁻¹."]}, "run_times": {"this_property": ["Our DFT code, r²SCAN DFPT Γ-point phonons, permittivity and Born charges with their ground state (10 atoms, 4×4×4 k-mesh, 4×4×4 k-mesh for the field's response in a reduced basis, 8×8×8 k-mesh for the sum of the electric susceptibility): 5.2 min on 4 vCPUs (Intel Xeon)."]}}